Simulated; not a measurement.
{"formula": "Co2Fe3Ti(PO4)6", "space_group": "R3", "property": "Bader charges", "method": {"name": "r²SCAN+U (U = 2.3 eV on Co, 2.5 eV on Fe and 1.4 eV on Ti), with Bader's analysis of the density", "program": "our DFT code", "known_error": "In our tests on over 100 crystals, our DFT code's and VASP's mean charges of an element differed by 0.01 e in the median, and by about 0.3 e at most, in perchlorates, where our DFT code's match a calculation with all the electrons."}, "notes": ["Sites are numbered by element in the order of the structure's list, and are given only where an element's atoms differ by 0.05 e or more.", "A Bader charge is not an oxidation state: in a salt it's usually smaller, and in an alloy it also counts how the atoms share the space.", "Our own script averages the atoms' charges, and gives any maximum of the density on a bond between two like atoms of a non-metal or metalloid to those atoms.", "The remaining notes are on the crystal's structure and ground state.", "In our tests on oxides, the gap in r²SCAN with a U missed measured ones by 0.5 eV on average, and was about as often too wide as too narrow.", "r²SCAN+U can choose the wrong magnetic order, or give one to a crystal that really has none."], "caution": "The crystal's structure or ground state is in some doubt; see the notes after the results.", "values": {"mean_charges_e": {"Co": 1.66, "Fe": 2.06, "Ti": 2.48, "P": 3.9, "O": -1.47}, "charges_of_unlike_sites_e": {"Co1": 1.53, "Co2": 1.79, "O1": -1.48, "O2": -1.44, "O3": -1.48, "O4": -1.46, "O5": -1.5, "O6": -1.48, "O7": -1.5, "O8": -1.45}, "mean_basin_volumes_Å3": {"Co": 9.8, "Fe": 7.5, "Ti": 6.7, "P": 2.8, "O": 15.0}}, "structure": {"cell": {"a": 8.56, "c": 20.327}, "sites": [["Co", "3a", 0, 0, -0.0005], ["Co", "3a", 0, 0, 0.4994], ["Fe", "3a", 0, 0, 0.1424], ["Fe", "3a", 0, 0, 0.353], ["Fe", "3a", 0, 0, 0.644], ["Ti", "3a", 0, 0, 0.8547], ["P", "9b", 0.0007, 0.7044, 0.2473], ["P", "9b", 0.0375, 0.369, 0.4152], ["O", "9b", 0.0056, 0.8042, 0.3096], ["O", "9b", 0.0109, 0.1947, 0.809], ["O", "9b", 0.0072, 0.83, 0.9221], ["O", "9b", 0.0209, 0.182, 0.4278], ["O", "9b", 0.1416, 0.6779, 0.8528], ["O", "9b", 0.1434, 0.4612, 0.3538], ["O", "9b", 0.1625, 0.4849, 0.7399], ["O", "9b", 0.1707, 0.684, 0.2376]], "relaxed_in": "r²SCAN+U (U = 2.3 eV on Co, 2.5 eV on Fe and 1.4 eV on Ti)", "starting_structure": "a calculated one from the Materials Project"}, "ground_state": {"method": "r²SCAN+U", "program": "our DFT code", "energy_above_hull_meV_per_atom": 39, "magnetic_order": "ferrimagnetic", "kind_of_order_is_decided_in_this_method": false}, "notes_on_the_results": {"notes": ["The remaining notes are on the crystal's structure and ground state.", "The magnetic order is undecided, since the runs disagree on how the lowest states rank.", "Against the structure on which the magnetic orders were first compared, the lowest one's relaxation strains the crystal by up to 1.1% and shifts atoms by up to 0.09 Å."]}, "run_times": {"this_property": ["Our DFT code, r²SCAN+U single point with Bader charges (36 atoms, 6×6×6 k-mesh, spin-polarised): 9.4 min on 16 vCPUs (AMD EPYC)."]}}